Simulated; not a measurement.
{"formula": "La4NiIr3", "space_group": "Pmm2", "property": "electric field gradients and quadrupole couplings", "method": {"name": "r²SCAN", "program": "our DFT code", "known_error": "These runs use's own PAW data, which differ from the ground state's."}, "notes": ["The gradients are for atoms at rest. Vzz is the tensor's principal value of largest size. A coupling is the size of eQVzz/h, for the isotope's tabulated quadrupole moment Q (Stone, IAEA, INDC(NDS)-0833, 2021). A site's number counts its element's sites in the structure's order.", "Spin–orbit coupling is left out, which can move the gradients at and beside Ir. In our tests it moved some heavy elements' by next to nothing, and Bi's in Bi₂Se₃ by over half."], "caution": "Some of these results are doubtful; see the notes after them.", "structure": {"cell": {"a": 4.031, "b": 4.217, "c": 11.208}, "sites": [["La", "1a", 0, 0, 0], ["La", "1b", 0, 0.5, 0.2738], ["La", "1c", 0.5, 0, 0.4931], ["La", "1d", 0.5, 0.5, 0.7746], ["Ni", "1a", 0, 0, 0.7029], ["Ir", "1b", 0, 0.5, 0.566], ["Ir", "1c", 0.5, 0, 0.2247], ["Ir", "1d", 0.5, 0.5, 0.0411]], "relaxed_in": "r²SCAN", "starting_structure": "a calculated one from the Alexandria database"}, "values": {"sites": {"La1": {"Vzz_1e21_V_per_m2": -5.49, "asymmetry": 0.36, "isotope": "139La", "quadrupole_coupling_size_MHz": 27.3, "highest_NQR_line_MHz": 5.78}, "La2": {"Vzz_1e21_V_per_m2": -4.5, "asymmetry": 0.05, "isotope": "139La", "quadrupole_coupling_size_MHz": 22.4, "highest_NQR_line_MHz": 4.8}, "La3": {"Vzz_1e21_V_per_m2": -2.4, "asymmetry": 0.98, "isotope": "139La", "quadrupole_coupling_size_MHz": 11.9, "highest_NQR_line_MHz": 2.29}, "La4": {"Vzz_1e21_V_per_m2": 4.76, "asymmetry": 0.3, "isotope": "139La", "quadrupole_coupling_size_MHz": 23.7, "highest_NQR_line_MHz": 5.03}, "Ni": {"Vzz_1e21_V_per_m2": 3.89, "asymmetry": 0.08, "isotope": "61Ni", "quadrupole_coupling_size_MHz": 15.2, "highest_NQR_line_MHz": 7.62}, "Ir1": {"Vzz_1e21_V_per_m2": 17.8, "asymmetry": 0.04, "Vzz_axis": "along a", "isotope": "191Ir", "quadrupole_coupling_size_MHz": 351, "highest_NQR_line_MHz": 176}, "Ir2": {"Vzz_1e21_V_per_m2": 16.1, "asymmetry": 0.24, "Vzz_axis": "along a", "isotope": "191Ir", "quadrupole_coupling_size_MHz": 317, "highest_NQR_line_MHz": 160}, "Ir3": {"Vzz_1e21_V_per_m2": 15.4, "asymmetry": 0.42, "Vzz_axis": "along a", "isotope": "191Ir", "quadrupole_coupling_size_MHz": 303, "highest_NQR_line_MHz": 156}}}, "ground_state": {"method": "r²SCAN", "program": "our DFT code", "energy_above_hull_meV_per_atom": 28, "magnetic_order": "none"}, "notes_on_the_results": {"notes": ["By Löwdin's projections in our DFT code, Ir1's d orbitals hold 8.20 electrons, and dxy + dx²−y² − (dxz + dyz)/2 − dz² is −0.06, with z along the axis of Vzz; Ir2's d orbitals hold 8.17 electrons, and dxy + dx²−y² − (dxz + dyz)/2 − dz² is −0.04, with z along the axis of Vzz; Ir3's d orbitals hold 8.15 electrons, and dxy + dx²−y² − (dxz + dyz)/2 − dz² is −0.05, with z along the axis of Vzz. These counts move charge from anions to cations, so they compare only between sites with like neighbours, and to about 0.03 electron. A positive imbalance makes Vzz more positive, but uneven p orbitals, which aren't counted, often outweigh it.", "The gradient at Ir1, Ir2 and Ir3 is less sure than the known error says.", "The gradient at Ni is less sure than the known error says. In our repeats of gradients over 0.3 × 10²¹ V/m² that passed our other checks, our DFT code's and VASP's sizes differed by over a quarter at 17 of 48 sites of Ni, against 4% of the sites of most other elements.", "At La1, La2, La3, La4 and Ni, a coarser mesh of k-points may change the gradient by up to a quarter, or by 0.04 × 10²¹ V/m² where it is small.", "Where the asymmetry is near 1, Vzz's sign and axis say little."]}, "run_times": {"this_property": ["Our DFT code, r²SCAN single point with electric field gradients (8 atoms, 2,100 k-points): 44 s on 16 vCPUs (Intel Xeon).", "Our DFT code, r²SCAN single point with electric field gradients on a coarser k-mesh as a check (8 atoms, 968 k-points): 2.3 min on 4 vCPUs (Intel Xeon).", "Our DFT code, r²SCAN single point (8 atoms, 432 k-points): 94 s on 4 vCPUs (AMD EPYC).", "Together these used 27 vCPU-minutes."]}}